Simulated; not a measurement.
{"formula": "Rb2UF6", "space_group": "Cmcm", "property": "effective masses", "method": {"name": "HSE06 without spin–orbit coupling or phonons, as the bare bands' conductivity masses, averaged over each edge's carriers at 300 K", "program": "dft"}, "notes": ["Spin–orbit coupling on its heavy atoms can change the masses markedly.", "Coordinates of k are in the reciprocal axes of the conventional cell.", "The remaining notes are on the crystal's structure and ground state.", "A real form can lie above another if it is made at high pressure or temperature. DFT can also misrank two forms, as r²SCAN puts rutile above anatase, and hcp Co above bcc.", "The ground state's moments on uranium are the spins alone, without the orbital moments that spin–orbit coupling brings. The real moments on uranium, and their order, may be quite different, or they may vanish.", "In our tests on UO₂, CeO₂ and CeF₃, the gap in r²SCAN+U was about 1 to 3 eV too narrow (against the measured gaps in Chen and Kaltsoyannis, J. Phys. Chem. C 126, 11426, 2022; Lukens et al., Chemical Science, 2023; and Itoh et al., Journal of Luminescence, 2009).", "With spin–orbit coupling a gap in r²SCAN+U is usually too narrow, so it needn't be nearer the real one than the gap without.", "r²SCAN+U can choose the wrong magnetic order, or give one to a crystal that really has none."], "caution": "Some of these results are doubtful; see the notes after them.", "values": {"electron_mass_mₑ": "over 50", "electron_mass_in_the_lightest_direction_mₑ": 47, "electron_mass_in_the_heaviest_direction_mₑ": "over 50", "electron_density_of_states_mass_mₑ": 25, "effective_density_of_conduction_states_at_300_K_per_cm3": 3.1e+21, "hole_mass_mₑ": "over 50", "hole_mass_in_the_lightest_direction_mₑ": 22, "hole_mass_in_the_heaviest_direction_mₑ": "over 50", "hole_density_of_states_mass_mₑ": 18, "effective_density_of_valence_states_at_300_K_per_cm3": 2e+21}, "structure": {"cell": {"a": 6.961, "b": 12.165, "c": 7.52}, "sites": [["Rb", "8f", 0, 0.1564, 0.0009], ["U", "4c", 0, 0.4476, 0.25], ["F", "8f", 0, 0.3984, 0.5437], ["F", "8g", 0.1951, 0.2978, 0.25], ["F", "8g", 0.2013, 0.0072, 0.25]], "relaxed_in": "r²SCAN+U (U = 1 eV on uranium)", "starting_structure": "a measured one from the Crystallography Open Database"}, "ground_state": {"method": "r²SCAN+U", "program": "dft", "energy_above_hull_meV_per_atom": 8, "magnetic_order": "ferromagnetic", "kind_of_order_is_decided_in_this_method": false}, "notes_on_the_results": {"notes": ["Electrons at 300 K, from the DFT code's levels in HSE06, without spin–orbit coupling, which isn't set up here for magnets. The sums are on a k-mesh of 2,400 points, which is filled where there are carriers. HSE06's levels were found at 574 distinct points, and give a gap of 3.43 eV. The electrons lie in valleys near k = (0, 0, 0.33).", "Over all their valleys, the conductivity mass is 46.6 mₑ along c, 170 along a and 940 along b, with a harmonic mean of 110. The density-of-states mass is 24.7 mₑ, and so the complexity factor is 0.1, which is that mass over the conductivity mass's harmonic mean in all three directions, both unrounded, to the power 3/2. Somewhere among the calculated states within 0.1 eV of the edge, the band meets the next of its spin.", "A mass over 50 mₑ is only rough.", "The electrons' edge is of the majority spin. The density-of-states mass is that of one band with both spins which would hold as many carriers. In reality an actinide's 5f bands are much changed by spin–orbit coupling and by correlation, which are left out, so the figures for an edge that is made of them are only a rough guide. The masses are averaged over any magnetic domains, with the moments held in their order, which a real crystal may have lost at 300 K.", "These values aren't quite converged: between two k-meshes the masses differ by up to 9%, and the complexity factors by up to 13%.", "Holes at 300 K, from the DFT code's levels in HSE06, without spin–orbit coupling, which isn't set up here for magnets. The sums are on a k-mesh of 2,400 points, which is filled where there are carriers. HSE06's levels were found at 575 distinct points, and give a gap of 3.43 eV. The holes lie in valleys near k = (0.64, 0, 0).", "Over all their valleys, the conductivity mass is 22.2 mₑ along c, 610 along a and over 1000 along b, with a harmonic mean of 63. The density-of-states mass is 18.3 mₑ, and so the complexity factor is 0.2, which is that mass over the conductivity mass's harmonic mean in all three directions, both unrounded, to the power 3/2. Somewhere among the calculated states within 0.1 eV of the edge, the band meets the next of its spin.", "The holes' edge is of the majority spin. The density-of-states mass is that of one band with both spins which would hold as many carriers. In reality an actinide's 5f bands are much changed by spin–orbit coupling and by correlation, which are left out, so the figures for an edge that is made of them are only a rough guide. The masses are averaged over any magnetic domains, with the moments held in their order, which a real crystal may have lost at 300 K.", "Real carriers in bands so narrow often hop as small polarons, which are left out.", "The remaining notes are on the crystal's structure and ground state.", "The crystal lies 8 meV per atom above another structure of this formula, one built by analogy with a form of K₂UF₆, in space group Immm.", "The magnetic order is undecided, since the lowest states are too close to rank with confidence.", "An order of the f orbitals shifts atoms by up to 0.02 Å, which is averaged out in the structure that is given."], "on_the_method": {"known_error": "We have no test on magnets or on bands so narrow, and in our tests on 15 crystals without moments and with gaps over 1 eV, HSE06's electron masses were typically 10% from the measured ones, while holes' are less sure."}}, "run_times": {"this_property": ["HSE06 single point with band energies, 78 runs (18 atoms, 3×3×3 k-mesh, spin-polarised): from 2.4 min (bands at 3 k-points) to 15 min (bands at 17 k-points) on 16 vCPUs, summing to 9.3 h.", "PBEsol+U single point, 3 runs (18 atoms, 12 k-points, spin-polarised): 10 to 32 s each on 4 vCPUs (AMD EPYC), summing to 64 s.", "PBEsol+U search for the lowest filling of the orbitals (18 atoms, 12 k-points, spin-polarised, light settings): 90 s on 4 vCPUs (AMD EPYC).", "Together these used 149 vCPU-hours."]}}